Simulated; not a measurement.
{"formula": "RuTe2", "space_group": "Pa-3", "property": "Seebeck coefficient against doping and temperature", "of": {"carriers": "electrons"}, "method": {"name": "Boltzmann equation at a constant relaxation time, on r²SCAN's bands with spin–orbit coupling", "program": "The DFT code and BoltzTraP2 26.3.1", "known_error": "In our tests on 18 doped crystals with gaps under 1 eV in r²SCAN, it missed 76 measured coefficients by 24 μV/K in the median, and nine in ten by under 100."}, "notes": ["BoltzTraP2 interpolated the bands from 116 k-points that symmetry leaves distinct, and misses further points near the edges by about 2 meV.", "The undoped values hang on the gap, and the coefficient above all on the assumption that electrons and holes have the same relaxation time.", "Each mass is that of one parabolic band with as many electrons and the same conductivity or Seebeck coefficient. Those are of the electrons alone, and count the undoped crystal's own among them.", "While one sign of carrier conducts, the coefficient depends on how the relaxation time changes with energy, and not on its length. The second set of values has scattering in proportion to the density of states, which in doped crystals missed measurements by more, nearly always falling short, and sometimes had the wrong sign.", "The highest power factor is sought among the dopings of 10¹⁷ to 10²¹ per cm³ that give the coefficient the carriers' own sign, and leave the Fermi level within 0.5 eV of the gap.", "Doping only moves the Fermi level in the static crystal's bands, which is crude at 10²¹ per cm³. Phonon drag and polarons are left out, and whether the crystal can be so doped or so heated isn't calculated.", "The remaining notes are on the crystal's structure and ground state.", "A real form can lie above another if it is made at high pressure or temperature. DFT can also misrank two forms, as r²SCAN puts rutile above anatase, and hcp Co above bcc."], "caution": "Some of these results are doubtful; see the notes after them.", "values": {"net_doping_per_cm3": [1e+18, 1e+19, 1e+20, 1e+21], "seebeck_coefficient_microvolt_per_K": {"300 K": [-315, -148, -42, null], "600 K": [-160, -169, -83, null], "900 K": [-120, -124, -110, null]}, "seebeck_coefficient_with_scattering_by_density_of_states_microvolt_per_K": {"300 K": [-270, -104, -18, null], "600 K": [-173, -144, -40, null], "900 K": [-119, -112, -60, null]}, "conductivity_over_relaxation_time_1e18_per_ohm_m_s": {"300 K": [0.1, 0.94, 7.6, null], "600 K": [0.96, 1.4, 7.3, null], "900 K": [3.3, 3.5, 7.4, null]}, "undoped_seebeck_coefficient_microvolt_per_K": {"300 K": -297, "600 K": -157, "900 K": -119}, "undoped_seebeck_coefficient_with_scattering_by_density_of_states_microvolt_per_K": {"300 K": -395, "600 K": -177, "900 K": -119}, "undoped_conductivity_over_relaxation_time_1e18_per_ohm_m_s": {"300 K": 0.026, "600 K": 0.93, "900 K": 3.3}, "undoped_carriers_of_each_sign_per_cm3": {"300 K": 2.3e+17, "600 K": 9.8e+18, "900 K": 4e+19}, "fermi_level_above_the_conduction_band_bottom_eV": {"300 K": [-0.03, 0.05, 0.25, null], "600 K": [0.01, 0.04, 0.23, null], "900 K": [0.09, 0.1, 0.22, null]}, "conductivity_mass_in_electron_masses": {"300 K": [0.29, 0.3, 0.37, null], "600 K": [0.32, 0.33, 0.38, null], "900 K": [0.37, 0.37, 0.41, null]}, "seebeck_mass_in_electron_masses": {"300 K": [0.27, 0.28, 0.31, null], "600 K": [0.29, 0.29, 0.31, null], "900 K": [0.31, 0.31, 0.32, null]}, "highest_power_factor_over_relaxation_time_1e10_W_per_m_K2_s": {"300 K": 2.1, "600 K": 5.5, "900 K": 9.1}, "doping_at_that_power_factor_per_cm3": {"300 K": 1e+19, "600 K": 5e+19, "900 K": 1e+20}, "seebeck_coefficient_at_that_power_factor_microvolt_per_K": {"300 K": -130, "600 K": -118, "900 K": -103}, "gap_of_these_bands_eV": 0.28}, "structure": {"cell": {"a": 6.442}, "sites": [["Ru", "4a", 0, 0, 0], ["Te", "8c", 0.3734, 0.3734, 0.3734]], "relaxed_in": "r²SCAN", "starting_structure": "a measured one from the Crystallography Open Database"}, "ground_state": {"method": "r²SCAN", "program": "dft", "energy_above_hull_meV_per_atom": 11, "magnetic_order": "none"}, "notes_on_the_results": {"notes": ["The undoped crystal's own electrons and holes change the coefficient by 10 μV/K or more up to 10¹⁸ per cm³ at 300 K, up to 10¹⁹ at 600 K and up to 10¹⁹ at 900 K, and the second set's often at heavier doping and lower temperature too. Those values hang on the gap, and on giving electrons and holes the same relaxation time. r²SCAN usually makes a gap too narrow. HSE06 gives these bands a gap of 0.72 eV.", "The bands have a gap of 0.28 eV, against a gap of 0.30 eV without spin–orbit coupling.", "Within 0.3 eV of their bottom, the conduction bands have minima at Γ (one valley).", "A null Seebeck coefficient at one doping is where the Fermi level would lie over 0.5 eV beyond the gap, which wasn't calculated.", "The remaining notes are on the crystal's structure and ground state.", "The crystal lies 11 meV per atom above another structure of this formula, a measured one (COD 1528256) in space group Pnnm.", "In r²SCAN, a gap as narrow as this crystal's is often half the real one, or less."]}, "run_times": {"this_property": ["r²SCAN+SOC single point with band energies, 3 runs (12 atoms, 5×5×5 k-mesh): from 13 s (bands at 15 k-points) to 35 s (bands at 79 k-points) on 16 vCPUs (AMD EPYC), summing to 73 s.", "BoltzTraP2, band interpolation and Boltzmann transport (12 atoms, 14 bands, 116 irreducible k-points): 4 s on 4 vCPUs (Intel Xeon).", "BoltzTraP2, band interpolation and search for valleys (12 atoms, 14 bands, 116 irreducible k-points): 3 s on 4 vCPUs (Intel Xeon).", "Together these used 20 vCPU-minutes."]}}